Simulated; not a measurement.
{"formula": "TiNbSn", "space_group": "Cmcm", "property": "plasma frequency and Fermi velocity", "method": {"name": "r²SCAN", "program": "The DFT code and BoltzTraP2 26.3.1", "known_error": "In our tests on 28 metals, its plasma frequencies missed the measured ones by 13% in the median and were mostly too high, most of all in the magnets Fe and FeSn, at 1.7 and 2.6 times the measured."}, "notes": ["BoltzTraP2 interpolated the bands from 698 irreducible k-points. The sums over the Fermi surface are at 300 K, without spin–orbit coupling. The plasma frequency is Drude's, unscreened. All electrons are taken to have one mean free path λ, which isn't calculated. Correlations that make electrons heavier are left out.", "These are the figures of the magnetic order that is given, and can change much with that order."], "caution": "The crystal's structure or ground state is in some doubt; see the notes after the results.", "structure": {"cell": {"a": 3.519, "b": 14.007, "c": 4.547}, "sites": [["Ti", "4c", 0, 0.0733, 0.25], ["Nb", "4c", 0, 0.7381, 0.25], ["Sn", "4c", 0, 0.4014, 0.25]], "relaxed_in": "r²SCAN", "starting_structure": "a calculated one from the Open Quantum Materials Database"}, "values": {"plasma_frequency_eV": 2.44, "rms_fermi_velocity_1e5_m_per_s": 2.91, "resistivity_times_mean_free_path_1e-16_ohm_m2": 25.5, "lowest_plasma_frequency_eV": 1.94, "highest_plasma_frequency_eV": 2.72, "resistivity_times_mean_free_path_along_best_axis_1e-16_ohm_m2": 19.7, "resistivity_times_mean_free_path_along_worst_axis_1e-16_ohm_m2": 43.0}, "ground_state": {"method": "r²SCAN", "program": "dft", "energy_above_hull_meV_per_atom": 11, "magnetic_order": "antiferromagnetic"}, "notes_on_the_results": {"notes": ["The plasma frequency is 2.72 eV along c, 2.59 along a and 1.94 along b, with a root mean square of 2.44. On their own k-mesh, these sums have 0.50 states per eV and atom at the Fermi level.", "The resistivity times λ is 19.7 × 10⁻¹⁶ Ω m² along c, 23.0 along a and 43.0 along b, with a harmonic mean of 25.5.", "The remaining notes are on the crystal's structure and ground state.", "DFT often gives a metal weak moments that the real one lacks, so this one's may not be real."]}, "run_times": {"this_property": ["r²SCAN single point with band energies, 5 runs (12 atoms, 480 k-points, spin-polarised): from 40 s (bands at 99 k-points) to 80 s (bands at 698 k-points) on 16 vCPUs (AMD EPYC), summing to 4.6 min.", "BoltzTraP2, band interpolation and Boltzmann transport, 3 runs (12 atoms, 18 bands): from 4 s (99 irreducible k-points) to 7 s (698 irreducible k-points) on 4 vCPUs (AMD EPYC), summing to 15 s.", "Together these used 74 vCPU-minutes."]}}